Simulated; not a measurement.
{"formula": "Ba2PtAu", "space_group": "P2_1/m", "property": "optical response and colour of a metal", "method": {"name": "r²SCAN", "program": "dft", "known_error": "In our tests on 21 metals, its reflectance near 633 nm missed the measured one by 4 percentage points in the median, but by 19 to 28 in copper, TiN and AuAl₂, and in an earlier test by 38 in VN."}, "notes": ["The spectrum is that of independent particles, without local fields or spin–orbit coupling. The free electrons' damping isn't calculated, but taken as 0.1 eV. The transitions between bands are smeared by 0.1 eV, and their lifetimes, which would smooth peaks and dips, are left out.", "A reflectance is a flat surface's at normal incidence, and the colour is that of its mirror reflection in daylight. They and ε are means over polarisations. The film is free-standing and has that mean ε, and the sunlight is AM1.5G. The sphere is far smaller than the wavelength, and a value for a range is a mean over photon energy. The dip is the lowest clear local minimum from 390 to 750 nm, and its place is only rough.", "r²SCAN puts the filled d bands of Au too high, so any transitions from them begin too low, in a true metal by some tenths of an eV.", "The lowest plasmon is taken as the first energy at which ε₁ rises through zero with an ε₂ under 2, or under 5 if that zero is sharp. The strongest peak of energy loss can lie far higher. Over 8 eV ε₁ often grazes zero, so the plasmon can be many eV wide, and another zero could have counted. Its energy hasn't been tested against measurement."], "structure": {"cell": {"a": 6.413, "b": 4.749, "c": 8.84, "beta": 110.57}, "sites": [["Ba", "2e", 0.221, 0.25, 0.4376], ["Ba", "2e", 0.2314, 0.25, 0.9249], ["Pt", "2e", 0.6529, 0.25, 0.2876], ["Au", "2e", 0.6584, 0.25, 0.7884]], "relaxed_in": "r²SCAN", "starting_structure": "a calculated one from the Alexandria database"}, "values": {"unscreened_plasma_energy_of_free_electrons_eV": 3.73, "least_unscreened_plasma_energy_over_polarisations_eV": 3.31, "polarisation_of_plasmon_and_onset": "in the direction in which the crystal conducts best", "lowest_plasmon_eV": 8.32, "interband_onset_eV": null, "reflectance_percent": {"450 nm": 42, "550 nm": 37, "633 nm": 40, "650 nm": 39}, "permittivity_at_633_nm": {"ε1": 6.9, "ε2": 13}, "dip_in_reflectance": {"wavelength_nm": 520, "reflectance_percent": 36}, "interband_ε2": {"0.5 eV": 8.6, "0.75 eV": 6.7, "1 eV": 6.7, "1.25 eV": 6.3, "1.5 eV": 5.2, "2 eV": 13, "3 eV": 11, "5 eV": 5.1}, "colour_CIELAB": {"L*": 68, "a*": 5, "b*": -3, "C*": 6}, "sunlight_absorbed_by_an_opaque_piece_percent": 58, "daylight_through_a_10_nm_film_percent": 37, "width_of_hyperbolic_range_eV": 0.0, "absorption_of_a_small_sphere_in_water_um2_per_um3": {"400 to 700 nm": 15, "700 to 1350 nm": 11}, "mean_interband_ε2_from_800_to_2500_nm": 6.5}, "ground_state": {"method": "r²SCAN", "program": "dft", "energy_above_hull_meV_per_atom": 6, "magnetic_order": "none"}, "notes_on_the_results": {"notes": ["The free electrons' plasma energy is 3.73 eV (4.0 along b, 3.9 at 4° from c and 3.3 nearly perpendicular to the bc plane). The plasmon is given for light polarised in the direction in which the crystal conducts best. That polarisation's ε₁ first rises through zero at 1.15 eV, but with an ε₂ of 5.8 that is too damped to count as a plasmon. The lowest zero that is sharp, or has little loss, is the plasmon at 8.32 eV.", "Up to 8 eV, the mean ε₂ of the transitions between bands has a local peak of 13 at 2.0 eV. For light polarised in the direction in which the crystal conducts best, the ε₂ of the transitions between bands is already over 1 at 0.3 eV, the lowest energy that is looked at, so no onset is given. A clear window, in which it stays under 1 just above the plasmon, is looked for only where the plasmon lies under 5 eV.", "At 633 nm, by axis, ε is 5.8 + 8.9i at 4° from c, 7.1 + 10i nearly perpendicular to the bc plane and 8.0 + 21i along b. Depending on the polarisation, the reflectance runs from 34 to 50%, a contrast of 16 points.", "Between 0.5 and 5 eV, a small sphere of it in water absorbs with its most prominent peak at 1.08 eV, where its cross-section for each volume is 19 μm² per μm³ and ε is −3.3 + 3.7i for the polarisation that absorbs most. By 5 eV that cross-section has risen further, to 87. The sphere's plasmon needs ε₁ near −3.5 and a small ε₂.", "From 2.54 eV to 5.05 eV, ε₁ is negative for one polarisation and positive for another, and that is the widest of several such stretches. But to count as hyperbolic it has to be larger in size than ε₂ in both, and no such range is 0.05 eV wide. Within that stretch it comes nearest at 3.24 eV, where ε is −2.9 + 10i along b and 2.7 + 9.7i at 9° from c."]}, "run_times": {"this_property": ["r²SCAN single point with independent-particle optics (8 atoms, 240 k-points, 120-point k-mesh for the optics, 156 bands, k·p interpolation between the k-points): 1.8 min on 4 vCPUs (AMD EPYC)."]}}